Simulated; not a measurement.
{"formula": "Sc4SeS3", "space_group": "Pm-3m", "property": "orbital make-up of the electronic states", "method": {"name": "r²SCAN, with Löwdin's projections of the states", "program": "our DFT code", "known_error": "In our tests on 61 crystals, our DFT code and VASP agreed within 0.05 eV on a centre and 1 point on a share nine times in ten, but another choice of orbitals often changes a share by 10 to 60% of itself, and typically moves a centre by 0.1 eV, or by 0.3 for an early metal's d and 0.7 for a metal's p."}, "notes": ["Our DFT code projects the states on free atoms' orbitals, made orthogonal by Löwdin's method, and our own script averages over energy, so counts and shares are approximate.", "A shell's centre is the mean energy of the middle 80% of its filled states, over all its element's atoms, and its marks are the means around their 10% and 90% points. Its count includes its share of the bonds, so a formally empty shell has one too.", "Energies are from the Fermi level, and states are counted down to −17 eV. A shell may have gaps between its marks, so its centre is a mean and needn't be a level. Weight in a distant band can pull a mark far out, and the centre too.", "Densities of states are of both spins, and are converged to about 5%, except beside narrow peaks and in dips. Those at the Fermi level are averaged over about 0.1 eV, so beside a steep edge they take in its tail.", "The rest of the states lies in shells that aren't named, such as most elements' outer s, or in no orbital, as between the atoms. Most metals' empty p shells aren't projected on, so their neighbours' counts and shares take in part of that weight.", "The d shell of Sc is wide enough to take in part of the neighbours' states, so its weight in the filled states and at the Fermi level can be too high.", "These states are calculated without spin–orbit coupling, which would split Se 4p."], "caution": "The crystal's structure or ground state is in some doubt; see the notes after the results.", "structure": {"cell": {"a": 5.277}, "sites": [["Sc", "1a", 0, 0, 0], ["Sc", "3c", 0, 0.5, 0.5], ["Se", "1b", 0.5, 0.5, 0.5], ["S", "3d", 0.5, 0, 0]], "relaxed_in": "r²SCAN", "starting_structure": "a calculated one from the Alexandria database"}, "values": {"filled_shells": {"Sc 3d": {"electrons_per_atom": 2.0, "centre_eV": -3.55, "lower_mark_eV": null, "upper_mark_eV": -0.2}, "Se 4p": {"electrons_per_atom": 4.7, "centre_eV": -5.61, "lower_mark_eV": -7.0, "upper_mark_eV": -4.4}, "S 3p": {"electrons_per_atom": 4.8, "centre_eV": -5.61, "lower_mark_eV": -7.0, "upper_mark_eV": -4.5}}, "states_at_the_fermi_level_per_eV_per_atom": 0.54, "mean_states_per_eV_per_atom_in_ranges_from_the_fermi_level": {"−1.5 to 0 eV": 0.3, "−0.3 to 0 eV": 0.49, "0 to 0.3 eV": 0.61, "0 to 1.5 eV": 1.06}, "shares_at_the_fermi_level_percent": {"Sc 3d": 86, "S 3p": 5, "Se 4p": 2, "the rest": 8}, "states_at_the_fermi_level_per_eV_per_atom_of_its_element": {"Sc 3d": 0.94, "Se 4p": 0.065, "S 3p": 0.068}}, "ground_state": {"method": "r²SCAN", "program": "our DFT code", "energy_above_hull_meV_per_atom": 62, "magnetic_order": "none"}, "notes_on_the_results": {"notes": ["Part of Sc 3d lies far down, among the s bands, which pull its lower mark down to −9.8 eV, so that isn't given as a value.", "Within 1.5 eV of the Fermi level the density of states, per eV and atom and averaged over about 0.1 eV, is highest (1.91) at the upper end of that range. Within 1.5 eV of the Fermi level it is lowest (0.13) at the lower end of that range.", "The remaining notes are on the crystal's structure and ground state.", "Another structure of this formula, one built by analogy with a form of Y₄SeS₃, in space group P6_3/mmc, lies 51 meV per atom below the crystal."]}, "run_times": {"this_property": ["Our DFT code, r²SCAN single point with density of states (8 atoms, 7×7×7 k-mesh, 13×13×13 k-mesh for the density of states): 17 s on 4 vCPUs (AMD EPYC)."]}}